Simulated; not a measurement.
{"material": "Ir on CdSe(0001)", "family": "semiconductors under one contact", "design": {"semiconductor": "CdSe", "face": "(0001)", "contact": "Ir"}, "name": "Ir on CdSe(0001)", "semiconductor": "CdSe", "semiconductor_face": "(0001)", "contact": "Ir", "contact_structure": "fcc", "contact_space_group": "Fm-3m", "spin": "none, so any magnetic order is left out", "terminating_element": null, "segregated_element": null, "method": "Periodic cells of alternating semiconductor and contact, each with two interfaces and its own orientation of the contact, which takes the strain. The learned potential PET-MAD chose each cell's endings and arrangement. Our DFT code then relaxed all but the semiconductor's middle in r²SCAN (PAW, 480 eV). A barrier joins r²SCAN's Fermi level to the bulk's HSE06 band edges through the electrostatic potential in that middle, with spin–orbit coupling in the valence edge. It is the named face's, and the interface energy is the mean of that face's and the opposite one's. The interface energy is against the bulk semiconductor and the strained contact, whose strain energy is the learned potential's, at the chemical potentials given, which are in the middle of any range that is left free, and against the pure element for any added atoms. That with no reservoir has each cell at the potentials that favour it least, of those that the two crystals allow. A relaxation has settled once its forces are under 0.12 eV/Å and the next step promises under 0.03 eV, or once they are under 0.35 eV/Å and two steps have gained under 0.03 eV.", "check_against_measurements": {"summary": "The calculated electron barriers were compared with 84 published values, for cleanly laid metals and a few silicides on 16 semiconductors, and their difference between two semiconductors under one contact was 0.42 eV off (root mean square), or 0.38 eV without two partly finished cases. Diamond, SiC, GaN and ZnO were then set aside, as their barriers had been 0.6 to 1.2 eV off in separate checks of changing the contact, and on the other eleven it was 0.30 eV off, against 0.58 eV for predicting none, with barriers that were 0.16 eV too low on average, and nearly 0.4 eV on ZnS, ZnTe and CdTe. The difference between two contacts on one III–V crystal was worse than predicting none, and so was that between two nitrides or other such compounds on Si or Ge. On Ge, counting a later comparison, six of the seven contacts that were calculated under 0.35 eV measure 0.49 to 0.60. The ordered alloys, InAs, GaSb, AlSb, AlP, BP, BAs, BeTe, CdSe, the polar faces of CdS, compound contacts on any of these but Si and Ge, hole barriers, interface energies and the effect of changing the face are unchecked.", "properties": {"electron barrier": {"bar": "missed, with an error in a change of 0.42 eV, against a bar of 0.40 and 1.50 for predicting no change, once two partly finished cases are counted", "least_change_taken_as_resolved": "0.45 eV"}}, "failed": {"a barrier's change between two contacts on one III–V crystal": "an error in a change of 0.22 eV, against a bar of 0.40 and 0.17 for predicting no change", "a barrier's change between two nitrides or other such compounds on Si or Ge": "an error in a change of 0.36 eV, against a bar of 0.40 and 0.26 for predicting no change"}}, "notes": ["with one cell, the barrier is that of the arrangement found, and another search could give a different one", "on this polar face the barrier is rough, as the potential's slope in the semiconductor's middle is followed in a straight line to the face", "every interface is clean and at 0 K; the search lets the outer 3 to 4 Å of each crystal mix, which for a reactive metal can take up most or all of the contact, as that may be only 11 Å thick", "the search is short and can miss the lowest arrangement, and the barriers have no image lowering or band bending", "the k-mesh is shifted to leave out the zone's centre, so states at a band's very edge aren't sampled; a negative barrier means that the Fermi level lies in the band, and its size is rough", "VASP supplied the band edges' small steps from the k-mesh to the true extrema, and the spin–orbit shift", "the search could add or remove outer atoms, so the element that meets the contact needn't be the one that usually ends this face"], "caution": "Some of these results are doubtful; see the notes after them.", "electron_barrier_eV": 0.11, "hole_barrier_eV": 1.3, "hse06_band_gap_eV": 1.41, "interface_energy_J_per_m2": 1.67, "interface_energy_with_no_reservoir_J_per_m2": 2.12, "values_are": "means over the cells", "cells_without_a_result": 0, "barrier_standard_error_eV": 0.14, "barrier_standard_error_is": "from the 0.14 eV by which such a contact's cells usually scatter", "chemical_potentials_against_the_elements_eV": {"Cd": -0.76, "Se": -0.76, "Ir": 0.0}, "cells": [{"contact_face": "(110)", "contact_strains_percent": [-0.1, -2.1], "area_angstrom2": 81.8, "formula": "Cd34Ir72Se40", "electron_barrier_eV": 0.11, "hole_barrier_eV": 1.3, "interface_energy_J_per_m2": 1.67, "rough_electron_barrier_at_the_opposite_face_eV": 0.37, "depth_of_the_deepest_atom_whose_bonding_differs_from_the_bulks_angstrom": 3.5, "k_mesh": [4, 4, 1], "largest_force_eV_per_angstrom": 0.051, "relaxation_settled": true, "thickest_mixed_layer_angstrom": 0.0, "contact_atoms": 72, "contact_atoms_over_3.6_angstrom_from_the_semiconductors": 43, "structure_from_the_learned_potential": {"lattice_angstrom": [[0.0, 7.528, 0.0], [-10.865, -3.764, 0.0], [3.059, 3.824, 38.052]], "species": ["Ir", "Ir", "Ir", "Ir", "Ir", "Ir", "Ir", "Ir", "Ir", "Ir", "Ir", "Ir", "Ir", "Ir", "Ir", "Ir", "Ir", "Ir", "Ir", "Ir", "Ir", "Ir", "Ir", "Ir", "Se", "Cd", "Cd", "Cd", "Se", "Se", "Se", "Cd", "Se", "Se", "Se", "Se", "Se", "Cd", "Cd", "Cd", "Cd", "Cd", "Se", "Se", "Se", "Se", "Se", "Cd", "Cd", "Cd", "Cd", "Cd", "Se", "Se", "Se", "Se", "Se", "Cd", "Cd", "Cd", "Cd", "Cd", "Se", "Se", "Se", "Se", "Se", "Cd", "Cd", "Cd", "Cd", "Cd", "Se", "Se", "Se", "Se", "Se", "Cd", "Cd", "Cd", "Cd", "Cd", "Se", "Se", "Se", "Se", "Se", "Cd", "Cd", "Cd", "Cd", "Cd", "Se", "Se", "Se", "Se", "Se", "Se", "Ir", "Ir", "Ir", "Ir", "Ir", "Ir", "Ir", "Ir", "Ir", "Ir", "Ir", "Ir", "Ir", "Ir", "Ir", "Ir", "Ir", "Ir", "Ir", "Ir", "Ir", "Ir", "Ir", "Ir", "Ir", "Ir", "Ir", "Ir", "Ir", "Ir", "Ir", "Ir", "Ir", "Ir", "Ir", "Ir", "Ir", "Ir", "Ir", "Ir", "Ir", "Ir", "Ir", "Ir", "Ir", "Ir", "Ir", "Ir"], "cartesian_positions_angstrom": [[-10.111, 2.063, -16.519], [-1.954, 5.859, -16.5], [-10.114, -1.659, -16.506], [-7.372, -1.67, -16.51], [-1.953, 2.074, -16.501], [-4.656, 5.832, -16.491], [-7.372, 2.064, -16.482], [-4.659, 2.086, -16.479], [-8.741, 3.966, -15.236], [-6.014, 3.961, -15.157], [-0.599, 0.193, -15.162], [-6.031, 0.196, -15.112], [-3.317, 0.201, -15.122], [-3.289, 3.968, -15.117], [-8.742, 0.201, -15.1], [-0.58, 3.986, -15.088], [-10.078, 2.13, -13.8], [-10.075, -1.727, -13.797], [-1.97, 2.082, -13.8], [-7.415, -1.713, -13.781], [-1.945, 5.879, -13.773], [-4.66, 5.816, -13.766], [-4.64, 2.098, -13.751], [-7.388, 2.114, -13.749], [-8.691, 3.917, -12.504], [-9.01, 0.28, -12.025], [-3.276, 0.157, -12.005], [-3.143, 4.049, -12.008], [-6.063, -1.254, -11.894], [-6.018, 1.638, -11.863], [-0.593, 2.193, -11.845], [-0.574, 6.427, -11.485], [-8.704, 0.0, -9.396], [-2.306, 3.824, -9.41], [-4.198, 0.098, -9.396], [-6.529, 3.823, -9.387], [-10.852, 3.664, -9.151], [-10.934, -1.21, -8.464], [-6.437, -1.247, -8.455], [-8.559, 2.496, -8.407], [-2.231, 6.248, -8.344], [-4.443, 2.583, -8.396], [-10.865, -1.255, -5.757], [-6.519, -1.255, -5.757], [-8.692, 2.509, -5.757], [-2.173, 6.273, -5.757], [-4.346, 2.509, -5.757], [-8.692, 0.0, -4.877], [-4.346, 0.0, -4.877], [-6.519, 3.764, -4.877], [0.0, 0.0, -4.877], [-2.173, 3.764, -4.877], [-8.692, 0.0, -2.212], [-4.346, 0.0, -2.212], [-6.519, 3.764, -2.212], [0.0, 0.0, -2.212], [-2.173, 3.764, -2.212], [-10.865, -1.255, -1.332], [-6.519, -1.255, -1.332], [-8.692, 2.509, -1.332], [-2.173, 6.273, -1.332], [-4.346, 2.509, -1.332], [-10.865, -1.255, 1.332], [-6.519, -1.255, 1.332], [-8.692, 2.509, 1.332], [-2.173, 6.273, 1.332], [-4.346, 2.509, 1.332], [-8.692, 0.0, 2.212], [-4.346, 0.0, 2.212], [-6.519, 3.764, 2.212], [0.0, 0.0, 2.212], [-2.173, 3.764, 2.212], [-8.692, 0.0, 4.877], [-4.346, 0.0, 4.877], [-6.519, 3.764, 4.877], [0.0, 0.0, 4.877], [-2.173, 3.764, 4.877], [-10.865, -1.255, 5.757], [-6.519, -1.255, 5.757], [-8.692, 2.509, 5.757], [-2.173, 6.273, 5.757], [-4.346, 2.509, 5.757], [-10.86, -1.234, 8.409], [-6.425, -1.183, 8.441], [-8.702, 2.523, 8.405], [-2.259, 6.342, 8.443], [-4.345, 2.513, 8.441], [-2.163, 3.822, 9.17], [-6.536, 3.822, 9.15], [-8.624, 0.009, 9.261], [-0.06, 0.016, 9.258], [-4.336, 0.112, 9.664], [-9.592, 4.032, 11.662], [-9.942, 0.268, 11.665], [-6.618, 0.342, 11.72], [-2.028, 0.346, 11.721], [-6.218, 4.07, 11.939], [-2.511, 4.088, 11.972], [-4.323, 0.783, 12.418], [-9.787, -1.612, 13.28], [-9.726, 2.155, 13.281], [-6.896, 2.142, 13.346], [-1.752, 2.144, 13.348], [-7.039, -1.587, 13.343], [-1.601, 5.949, 13.349], [-4.318, 5.853, 13.424], [-8.399, 0.272, 14.648], [-0.253, 4.027, 14.658], [-8.389, 4.027, 14.661], [-0.243, 0.277, 14.653], [-2.974, 4.032, 14.761], [-5.669, 4.032, 14.759], [-5.645, 0.241, 14.714], [-2.998, 0.244, 14.725], [-7.027, 2.128, 16.032], [-1.615, 2.129, 16.036], [-9.749, 2.15, 16.032], [-9.756, -1.613, 16.038], [-4.322, 2.146, 16.04], [-7.057, -1.61, 16.069], [-1.584, 5.918, 16.068], [-4.321, 5.912, 16.119], [-2.96, 0.267, 17.463], [-2.96, 4.021, 17.463], [-5.685, 0.267, 17.456], [-5.685, 4.021, 17.461], [-8.396, 0.254, 17.428], [-8.397, 4.028, 17.438], [-0.25, 4.026, 17.433], [-0.249, 0.255, 17.432], [-4.322, 5.91, 18.792], [-4.32, 2.142, 18.794], [-7.05, -1.62, 18.802], [-7.048, 2.14, 18.781], [-9.76, -1.62, 18.782], [-9.756, 2.144, 18.772], [-1.596, 2.141, 18.785], [-1.595, 5.907, 18.796], [-5.68, 4.026, 20.156], [-5.68, 0.26, 20.155], [-8.406, 4.019, 20.153], [-8.402, 0.269, 20.142], [-0.243, 0.262, 20.156], [-0.253, 4.024, 20.149], [-2.959, 0.256, 20.157], [-2.955, 4.028, 20.159]]}, "structure_relaxed_in_r2scan": {"lattice_angstrom": [[0.0, 7.528, 0.0], [-10.865, -3.764, 0.0], [3.055, 3.832, 38.028]], "species": ["Ir", "Ir", "Ir", "Ir", "Ir", "Ir", "Ir", "Ir", "Ir", "Ir", "Ir", "Ir", "Ir", "Ir", "Ir", "Ir", "Ir", "Ir", "Ir", "Ir", "Ir", "Ir", "Ir", "Ir", "Se", "Cd", "Cd", "Cd", "Se", "Se", "Se", "Cd", "Se", "Se", "Se", "Se", "Se", "Cd", "Cd", "Cd", "Cd", "Cd", "Se", "Se", "Se", "Se", "Se", "Cd", "Cd", "Cd", "Cd", "Cd", "Se", "Se", "Se", "Se", "Se", "Cd", "Cd", "Cd", "Cd", "Cd", "Se", "Se", "Se", "Se", "Se", "Cd", "Cd", "Cd", "Cd", "Cd", "Se", "Se", "Se", "Se", "Se", "Cd", "Cd", "Cd", "Cd", "Cd", "Se", "Se", "Se", "Se", "Se", "Cd", "Cd", "Cd", "Cd", "Cd", "Se", "Se", "Se", "Se", "Se", "Se", "Ir", "Ir", "Ir", "Ir", "Ir", "Ir", "Ir", "Ir", "Ir", "Ir", "Ir", "Ir", "Ir", "Ir", "Ir", "Ir", "Ir", "Ir", "Ir", "Ir", "Ir", "Ir", "Ir", "Ir", "Ir", "Ir", "Ir", "Ir", "Ir", "Ir", "Ir", "Ir", "Ir", "Ir", "Ir", "Ir", "Ir", "Ir", "Ir", "Ir", "Ir", "Ir", "Ir", "Ir", "Ir", "Ir", "Ir", "Ir"], "cartesian_positions_angstrom": [[-10.11, 2.069, -16.52], [-1.951, 5.849, -16.51], [-10.106, -1.672, -16.502], [-7.38, -1.679, -16.502], [-1.952, 2.076, -16.51], [-4.651, 5.842, -16.49], [-7.382, 2.074, -16.494], [-4.658, 2.074, -16.484], [-8.75, 3.957, -15.215], [-6.013, 3.959, -15.168], [-0.603, 0.19, -15.159], [-6.028, 0.189, -15.139], [-3.308, 0.195, -15.119], [-3.303, 3.974, -15.14], [-8.746, 0.202, -15.118], [-0.579, 3.977, -15.128], [-10.105, 2.111, -13.799], [-10.115, -1.703, -13.793], [-1.965, 2.1, -13.807], [-7.401, -1.709, -13.777], [-1.936, 5.855, -13.79], [-4.668, 5.814, -13.78], [-4.662, 2.091, -13.768], [-7.38, 2.087, -13.758], [-8.691, 3.886, -12.572], [-8.94, 0.231, -12.067], [-3.27, 0.164, -12.047], [-3.187, 4.021, -12.042], [-6.036, -1.292, -11.877], [-5.996, 1.646, -11.856], [-0.62, 2.141, -11.829], [-0.583, 6.404, -11.461], [-8.71, 0.006, -9.401], [-2.308, 3.849, -9.41], [-4.204, 0.108, -9.377], [-6.527, 3.829, -9.383], [-10.84, 3.67, -9.126], [-10.944, -1.203, -8.484], [-6.446, -1.236, -8.466], [-8.547, 2.494, -8.411], [-2.232, 6.27, -8.343], [-4.444, 2.59, -8.401], [-10.865, -1.255, -5.757], [-6.519, -1.255, -5.757], [-8.692, 2.509, -5.757], [-2.173, 6.273, -5.757], [-4.346, 2.509, -5.757], [-8.692, 0.0, -4.877], [-4.346, 0.0, -4.877], [-6.519, 3.764, -4.877], [0.0, 0.0, -4.877], [-2.173, 3.764, -4.877], [-8.692, 0.0, -2.212], [-4.346, 0.0, -2.212], [-6.519, 3.764, -2.212], [0.0, 0.0, -2.212], [-2.173, 3.764, -2.212], [-10.865, -1.255, -1.332], [-6.519, -1.255, -1.332], [-8.692, 2.509, -1.332], [-2.173, 6.273, -1.332], [-4.346, 2.509, -1.332], [-10.865, -1.255, 1.332], [-6.519, -1.255, 1.332], [-8.692, 2.509, 1.332], [-2.173, 6.273, 1.332], [-4.346, 2.509, 1.332], [-8.692, 0.0, 2.212], [-4.346, 0.0, 2.212], [-6.519, 3.764, 2.212], [0.0, 0.0, 2.212], [-2.173, 3.764, 2.212], [-8.692, 0.0, 4.877], [-4.346, 0.0, 4.877], [-6.519, 3.764, 4.877], [0.0, 0.0, 4.877], [-2.173, 3.764, 4.877], [-10.865, -1.255, 5.757], [-6.519, -1.255, 5.757], [-8.692, 2.509, 5.757], [-2.173, 6.273, 5.757], [-4.346, 2.509, 5.757], [-10.869, -1.235, 8.401], [-6.443, -1.174, 8.435], [-8.686, 2.529, 8.402], [-2.24, 6.354, 8.434], [-4.343, 2.493, 8.446], [-2.171, 3.829, 9.138], [-6.516, 3.827, 9.136], [-8.643, 0.019, 9.298], [-0.044, 0.023, 9.307], [-4.337, 0.064, 9.69], [-9.552, 4.01, 11.658], [-9.976, 0.247, 11.658], [-6.61, 0.348, 11.756], [-2.053, 0.346, 11.763], [-6.147, 4.14, 11.974], [-2.514, 4.142, 11.974], [-4.331, 0.67, 12.429], [-9.765, -1.626, 13.272], [-9.759, 2.142, 13.278], [-6.92, 2.17, 13.35], [-1.729, 2.172, 13.352], [-7.026, -1.561, 13.345], [-1.629, 5.963, 13.354], [-4.329, 5.519, 13.086], [-8.388, 0.281, 14.653], [-0.255, 4.027, 14.664], [-8.384, 4.026, 14.66], [-0.275, 0.285, 14.654], [-2.992, 4.017, 14.8], [-5.664, 4.015, 14.795], [-5.648, 0.238, 14.751], [-2.997, 0.25, 14.755], [-7.033, 2.129, 16.026], [-1.614, 2.135, 16.031], [-9.762, 2.159, 16.031], [-9.758, -1.616, 16.031], [-4.329, 2.145, 16.056], [-7.057, -1.605, 16.06], [-1.596, 5.925, 16.056], [-4.33, 5.916, 16.079], [-2.97, 0.272, 17.449], [-2.97, 4.028, 17.453], [-5.679, 0.269, 17.448], [-5.688, 4.023, 17.453], [-8.4, 0.261, 17.415], [-8.386, 4.023, 17.41], [-0.263, 4.026, 17.413], [-0.254, 0.259, 17.418], [-4.33, 5.91, 18.793], [-4.327, 2.147, 18.793], [-7.056, -1.615, 18.785], [-7.049, 2.145, 18.779], [-9.764, -1.623, 18.768], [-9.765, 2.148, 18.772], [-1.597, 2.145, 18.785], [-1.598, 5.908, 18.773], [-5.683, 4.029, 20.15], [-5.678, 0.266, 20.148], [-8.406, 4.02, 20.126], [-8.405, 0.272, 20.118], [-0.256, 0.266, 20.134], [-0.259, 4.03, 20.125], [-2.963, 0.264, 20.144], [-2.968, 4.035, 20.148]]}}], "notes_on_the_results": {"notes": ["in cell 1 the two interfaces together are rich in the semiconductor's anions, as the search could choose among a face's endings and add atoms; a real contact with fewer to draw on could have another barrier", "at electron barriers under 0.16 eV the Fermi level is inside r²SCAN's own conduction band, whose electrons may hold the barrier up", "the search could add or remove atoms at the chemical potentials given, as if from a reservoir, and the interface energy includes what that gained; had the two crystals been their only source, with pure elements left over, the same cells would give 2.12 J/m², or less if those elements reacted in turn", "the calculated gap is 0.2 to 0.4 eV narrower than the measured one"]}, "run_times": ["structure search with the learned potential PET-MAD, 7 runs (92 to 184 atoms): 570 to 1,385 s each on 16 vCPUs (AMD EPYC).", "r²SCAN relaxation in our DFT code (146 atoms): 470 s on 16 vCPUs (AMD EPYC).", "r²SCAN single point in our DFT code (146 atoms): 523 s on 60 vCPUs (AMD EPYC)."]}